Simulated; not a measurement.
{"formula": "HfP2O6F2", "space_group": "P-3m1", "property": "spin–orbit splittings at the band edges", "method": {"name": "r²SCAN with spin–orbit coupling", "program": "dft", "known_error": "In our tests on 11 semiconductors with no atom heavier than tellurium, r²SCAN's split-off energies were typically 5% under the measured ones (in Carrier and Wei, arXiv:cond-mat/0403409), while its gaps are usually too narrow, and its spin splittings have had only one test against measurement (Sakano et al., arXiv:1205.3005)."}, "notes": ["The bands, and so the gap, were made self-consistent with spin–orbit coupling, with no atom moved.", "The crystal has an inversion, which with time reversal keeps every level twofold, so no band's spins are split.", "The remaining notes are on the crystal's structure and ground state.", "The gap in r²SCAN+rVV10 is typically 20 to 30% too narrow, by our tests."], "structure": {"cell": {"a": 5.431, "c": 5.721}, "sites": [["Hf", "1a", 0, 0, 0], ["P", "2d", "1/3", "2/3", 0.275], ["O", "6i", 0.1788, 0.8212, 0.2051], ["F", "2d", "1/3", "2/3", 0.5456]], "relaxed_in": "r²SCAN+rVV10", "starting_structure": "a calculated one from the Open Quantum Materials Database"}, "values": {"r²SCAN_gap_without_the_coupling_eV": 5.49, "r²SCAN_gap_with_the_coupling_eV": 5.46, "valence_top_at": "Γ", "conduction_bottom_at": "Γ", "valence_spin_splitting_meV": 0, "valence_spin_splitting_coefficient_α_eV_Å": 0, "conduction_spin_splitting_meV": 0, "conduction_spin_splitting_coefficient_α_eV_Å": 0}, "ground_state": {"method": "r²SCAN+rVV10", "program": "dft", "energy_above_hull_meV_per_atom": 0, "magnetic_order": "none"}, "notes_on_the_results": {"notes": ["Without the coupling, the conduction edge at Γ has three levels within 626 meV. With it, the second pair of levels there lies 587 meV higher than the first, and the third 781 meV higher. The closest fit to one threefold level has a split-off energy of 339 meV. That doesn't count as a value, since levels so far apart may be unrelated, and fit by chance.", "Without the coupling, the valence edge isn't a threefold level that lies clear of the other bands, so it gets no split-off energy."]}, "run_times": {"this_property": ["r²SCAN single point, 2 runs (11 atoms): 7 s (72 k-points) and 11 s (336 k-points) on 4 vCPUs (AMD EPYC).", "r²SCAN single point with band energies, 2 runs (11 atoms, 72 k-points): 7 s (bands at 4 k-points) and 12 s (bands at 78 k-points) on 4 vCPUs (AMD EPYC).", "r²SCAN+SOC single point with band energies (11 atoms, 72 k-points, with a search for the band edges over many further k-points): 8 s on 16 vCPUs (AMD EPYC).", "Together these used 4.6 vCPU-minutes."]}}